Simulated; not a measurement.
{"formula": "SnF4", "space_group": "P2_1/c", "property": "electric field gradients and quadrupole couplings", "method": {"name": "r²SCAN+rVV10", "program": "dft", "known_error": "In our tests on 74 crystals, 83 quadrupole couplings of various elements lay typically 10% from the measured ones, and within 25% four times in five, though small ones can be far off."}, "notes": ["The gradients are for atoms at rest. Vzz is the tensor's principal value of largest size. A site's number counts its element's sites in the structure's order.", "Spin–orbit coupling is left out, which can move the gradients at and beside Sn. In our tests it moved some heavy elements' by next to nothing, and Bi's in Bi₂Se₃ by over half.", "The remaining notes are on the crystal's structure and ground state.", "The gap of a halide in r²SCAN+rVV10 is typically 25 to 35% too narrow, by our tests."], "caution": "The crystal's structure or ground state is in some doubt; see the notes after the results.", "structure": {"cell": {"a": 5.221, "b": 5.136, "c": 5.758, "beta": 119.83}, "sites": [["Sn", "2a", 0, 0, 0], ["F", "4e", 0.1174, 0.1872, 0.3524], ["F", "4e", 0.3761, 0.6512, 0.6401]], "relaxed_in": "r²SCAN+rVV10", "starting_structure": "a calculated one from the Open Quantum Materials Database"}, "values": {"sites": {"Sn": {"Vzz_1e21_V_per_m2": -26.9, "asymmetry": 0.13}, "F1": {"Vzz_1e21_V_per_m2": 14.6, "asymmetry": 0.26, "Vzz_axis": "at 19° to its shortest bond (to Sn)"}, "F2": {"Vzz_1e21_V_per_m2": 16.8, "asymmetry": 0.03, "Vzz_axis": "towards a neighbouring Sn"}}}, "ground_state": {"method": "r²SCAN+rVV10", "program": "dft", "energy_above_hull_meV_per_atom": 30, "magnetic_order": "none"}, "notes_on_the_results": {"notes": ["By Löwdin's projections, F1's p orbital along the axis of Vzz holds 1.74 electrons, and the two across it 1.94 each on average; F2's p orbital along the axis of Vzz holds 1.72 electrons, and the two across it 1.94 each on average. These counts move charge from anions to cations, so they compare only between sites with like neighbours, and to about 0.03 electron. In our tests such counts followed large changes of a gradient, but not always those of about 10%.", "The remaining notes are on the crystal's structure and ground state.", "Started from a learned potential's guess instead, DFT relaxes the crystal into another form, with space group I4/mmm and 12.66 Å³ per atom, which is 30 meV per atom lower.", "The crystal lies 30 meV per atom above another structure of this formula, a measured one (COD 1528582) in space group I4/mmm."]}, "run_times": {"this_property": ["r²SCAN+rVV10 single point with electric field gradients (10 atoms, 288 k-points): 24 s on 4 vCPUs (Intel Xeon).", "r²SCAN+rVV10 single point (10 atoms, 288 k-points): 28 s on 4 vCPUs (Intel Xeon).", "Together these used 3.5 vCPU-minutes."]}}